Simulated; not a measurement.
{"formula": "Fe3Ge2O8", "space_group": "P2_1/c", "property": "orbital make-up of the electronic states", "method": {"name": "r²SCAN+U (U = 2.5 eV on Fe), with Löwdin's projections of the states", "program": "our DFT code", "known_error": "In our tests on eleven compounds of Cr to Ni, VASP's U, which acts on other orbitals than our DFT code's, gave the d states 1 to 9 points more of the valence edge, in one made the lowest empty state another band's, and moved the d states' centre up by up to 0.4 eV and the anion's p down by up to 0.6 in the five where those were compared, while another choice of orbitals often changes a share by 10 to 60% of itself."}, "notes": ["Our DFT code projects the states on free atoms' orbitals, made orthogonal by Löwdin's method, and our own script averages over energy, so counts and shares are approximate.", "A shell's centre is the mean energy of the middle 80% of its filled states, over all its element's atoms, and its marks are the means around their 10% and 90% points. Its count includes its share of the bonds, so a formally empty shell has one too.", "What a shell has below the lowest energy that is counted, as in the 2s bands of N, O and F, is left out, so its count can be short.", "Energies are from the valence-band top, and states are counted down to −12 eV, or −17 for Ge 4s. A shell may have gaps between its marks, so its centre is a mean and needn't be a level. Weight in a distant band can pull a mark far out, and the centre too.", "The U lowers the filled states of the shell that it acts on and raises the empty ones, so these figures depend on its size.", "The shares of the highest filled and the lowest empty state are means over any states that are degenerate with them. Those within 0.3 eV can differ, since a flatter band nearby can outweigh that state.", "The rest of the states lies in shells that aren't named, such as most elements' outer s, or in no orbital, as between the atoms. Most metals' empty p shells aren't projected on, so their neighbours' counts and shares take in part of that weight.", "The remaining notes are on the crystal's structure and ground state.", "In our tests on oxides, the gap in r²SCAN with a U missed measured ones by 0.5 eV on average, and was about as often too wide as too narrow.", "r²SCAN+U can choose the wrong magnetic order, or give one to a crystal that really has none."], "caution": "The crystal's structure or ground state is in some doubt; see the notes after the results.", "structure": {"cell": {"a": 8.548, "b": 8.336, "c": 9.215, "beta": 117.65}, "sites": [["Fe", "4e", 0.07, 0.143, 0.1052], ["Fe", "4e", 0.1959, 0.6161, 0.8721], ["Fe", "4e", 0.3447, 0.6151, 0.6405], ["Ge", "4e", 0.2176, 0.5204, 0.2323], ["Ge", "4e", 0.3698, 0.2496, 0.4865], ["O", "4e", 0.0492, 0.1214, 0.6331], ["O", "4e", 0.0871, 0.5985, 0.6275], ["O", "4e", 0.1701, 0.6385, 0.3671], ["O", "4e", 0.2027, 0.1195, 0.3589], ["O", "4e", 0.2915, 0.6291, 0.1153], ["O", "4e", 0.297, 0.1315, 0.0993], ["O", "4e", 0.405, 0.1066, 0.8585], ["O", "4e", 0.4345, 0.6532, 0.8869]], "relaxed_in": "r²SCAN+U (U = 2.5 eV on Fe)", "starting_structure": "a measured one from the Crystallography Open Database"}, "values": {"filled_shells": {"Fe 3d": {"electrons_per_atom": 5.8, "centre_eV": -5.71, "lower_mark_eV": -8.2, "upper_mark_eV": -1.5}, "Ge 4s": {"electrons_per_atom": 0.5, "centre_eV": -9.13, "lower_mark_eV": -9.9, "upper_mark_eV": -6.1}, "Ge 4p": {"electrons_per_atom": 1.0, "centre_eV": -5.98, "lower_mark_eV": -7.9, "upper_mark_eV": -3.4}, "O 2p": {"electrons_per_atom": 5.1, "centre_eV": -4.3, "lower_mark_eV": -7.6, "upper_mark_eV": -2.1}}, "shares_within_0.3_eV_of_the_valence_band_top_percent": {"Fe 3d": 91, "O 2p": 7, "the rest": 1}, "shares_within_0.3_eV_of_the_conduction_band_bottom_percent": {"Fe 3d": 91, "O 2p": 6, "Ge 4s": 1, "Ge 4p": 1, "the rest": 1}, "shares_of_the_highest_filled_state_percent": {"Fe 3d": 90, "O 2p": 8, "the rest": 1}, "shares_of_the_lowest_empty_state_percent": {"Fe 3d": 94, "O 2p": 3, "Ge 4s": 1, "the rest": 2}, "other_spins_edge_below_the_valence_band_top_eV": 1.06, "other_spins_edge_above_the_conduction_band_bottom_eV": 0.09, "top_and_bottom_have_opposite_spins": true}, "ground_state": {"method": "r²SCAN+U", "program": "our DFT code", "energy_above_hull_meV_per_atom": 14, "magnetic_order": "ferrimagnetic"}, "notes_on_the_results": {"notes": ["The remaining notes are on the crystal's structure and ground state.", "The electrons with a U may settle in several states, and this is the lowest that a search found in this cell."]}, "run_times": {"this_property": ["Our DFT code, r²SCAN+U single point with density of states (52 atoms, 36 k-points, 392-point k-mesh for the density of states, spin-polarised): 7.9 min on 16 vCPUs (AMD EPYC)."]}}